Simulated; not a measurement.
{"material": "amorphous Zn₅₉In₂₃Si₁₈ oxide", "family": "amorphous oxide semiconductors", "design": {"base": "Zn", "second": "Si", "second_percent": 18, "third": "In", "third_percent": 23, "fourth": null, "fourth_percent": 0}, "nominal_atomic_percent": {"In": 10.02, "O": 56.43, "Si": 7.84, "Zn": 25.71}, "method": "One cell of this glass, which learned potentials quenched from the melt and DFT then relaxed. One cell's values scatter about the glass's. Springs kept the hot anions from pairing. So fast a quench leaves more disorder than a real glass has, and the composition may really crystallise or unmix. VASP then calculated the cells in r²SCAN+rVV10 at one k-point, without spin. A cell counts as relaxed if no force is over 0.15 eV/Å. A learned potential proposes how the ions follow a strain or a field, and directions in which it slides are pinned. That can leave one cell's modulus a fifth too high. The moduli are Voigt's averages, an upper bound. Neighbours are counted within 1.32 times the cation's usual distance to its three nearest anions, and their means are over the cations. The mean bond length averages each kind of bond's median. The formation energy is from the elements' crystals and molecules, whose runs had their own cutoff and k-meshes, with no correction. The electrons' responses are plain r²SCAN's. ε∞ is from our DFT code, by perturbation theory on a 3×3×3 mesh, with the cells as VASP had relaxed them. The ions' part of κ is VASP's, with Born charges from a finite field at one k-point. The spectrum is VASP's, of independent electrons on a 3×3×3 mesh, with the empty bands raised by HSE06's shift. Tauc's line is fitted where α is 30,000 to 200,000 per cm, and no gap is given where it ends well below the cells' lowest transitions. The index is at 633 nm, from our DFT code's ε∞, with that spectrum's dispersion.", "check_against_measurements": {"summary": "Against measurements on dense films and bulk glasses of oxides and oxynitrides, this method's mean error, and its root-mean-square error in a change, were: density 1% low and 5% (45 cases); Young's modulus 18% low and 21% (29 cases); index 1% high and 3% (34 cases); dielectric constant κ 3% low and 37% (76 cases); Tauc gap 13% low and 23% (31 cases, and 1 with no value). Over amorphous materials of all sorts, they were 1% high and 2% for 50 bond lengths, and 1% high and 13% for 53 coordination numbers. No formation energy or thermal conductivity was compared. Those cases had ε∞ from VASP's finite field at one k-point, so the index and κ with our DFT code's ε∞ haven't been compared with measurements.", "properties": {"density": {"bar": "met", "least_change_taken_as_resolved": "12%"}, "Young's modulus": {"bar": "missed, with an error in a change of 21% (23% among films), against a bar of 11% and 64% for predicting no change", "least_change_taken_as_resolved": "26%"}, "refractive index": {"bar": "missed, with an error in a change of 4.1% among films, against a bar of 3.5% and 19% for predicting no change", "least_change_taken_as_resolved": "7%"}, "dielectric constant κ": {"bar": "missed, with an error in a change of 37% (45% among films), against a bar of 15% and 90% for predicting no change", "least_change_taken_as_resolved": "57%"}, "mean bond length": {"bar": "missed, with an error in a change of 2.7% among films, against a bar of 2% and 22% for predicting no change", "least_change_taken_as_resolved": "4%"}, "mean coordination number": {"bar": "missed, with an error in a change of 13% (15% among films), against a bar of 10% and 69% for predicting no change", "least_change_taken_as_resolved": "17%"}}}, "atoms_in_the_cell": {"In": 10, "O": 57, "Si": 8, "Zn": 26}, "density_g_per_cm3": 5.348, "youngs_modulus_gpa": 98.444, "mean_coordination": 4.591, "mean_bond_length_angstrom": 1.984, "formation_energy_ev_per_atom": -1.958, "static_dielectric_constant": 11.061, "refractive_index": 1.971, "bulk_modulus_gpa": 103.286, "shear_modulus_gpa": 36.702, "electronic_dielectric_constant": 3.737, "hse06_gap_between_levels_at_gamma_ev": 2.876, "failures": [], "structure_from_the_learned_potential": {"cubic_cell_side_angstrom": 10.762, "positions_angstrom": {"In": [[10.473, 3.655, 6.371], [0.377, 6.835, 7.102], [10.08, 8.808, 2.102], [2.131, 3.109, 3.032], [1.671, 6.315, 2.594], [7.563, 4.086, 4.567], [9.186, 2.868, 9.779], [6.208, 3.09, 1.57], [9.453, 6.676, 9.937], [2.504, 9.641, 8.047]], "O": [[6.366, 2.559, 5.453], [9.303, 9.696, 8.006], [0.75, 1.903, 4.151], [1.647, 0.682, 7.436], [7.343, 5.335, 6.335], [9.678, 5.1, 7.734], [8.707, 7.85, 3.289], [1.658, 8.537, 6.429], [4.701, 2.709, 7.445], [8.88, 5.234, 3.346], [7.589, 9.593, 5.883], [9.804, 4.758, 10.655], [8.354, 2.786, 1.309], [9.531, 7.802, 6.127], [5.241, 7.8, 6.511], [4.549, 9.856, 2.005], [7.069, 9.964, 1.256], [2.622, 5.343, 10.067], [5.969, 7.894, 3.87], [6.285, 4.761, 3.041], [4.721, 5.637, 8.42], [7.735, 6.441, 8.795], [2.798, 1.24, 2.283], [3.968, 3.569, 1.896], [5.015, 10.062, 5.045], [9.098, 0.778, 10.306], [0.381, 7.344, 9.071], [2.535, 4.959, 3.963], [3.756, 2.073, 4.956], [6.434, 7.366, 1.133], [6.661, 8.968, 9.661], [8.806, 8.287, 0.353], [0.091, 10.629, 1.53], [3.342, 7.76, 9.127], [1.693, 3.218, 6.722], [5.921, 1.23, 2.646], [3.538, 2.313, 9.63], [0.615, 7.401, 1.164], [0.296, 5.51, 5.442], [8.97, 2.733, 5.261], [2.186, 10.287, 4.454], [2.304, 5.94, 7.434], [1.66, 9.997, 9.898], [8.774, 10.697, 3.186], [5.399, 0.987, 0.165], [4.573, 4.541, 5.521], [0.917, 7.962, 3.857], [10.102, 10.451, 5.728], [9.616, 2.173, 7.774], [0.866, 4.38, 1.87], [5.764, 4.271, 10.726], [3.702, 6.445, 1.956], [0.641, 2.489, 10.007], [3.443, 7.967, 4.545], [6.783, 0.855, 8.035], [4.503, 10.151, 7.994], [7.509, 3.75, 8.439]], "Si": [[4.831, 2.933, 5.864], [7.198, 8.562, 0.367], [3.205, 6.149, 8.753], [9.106, 9.341, 6.418], [5.699, 0.101, 1.48], [4.95, 8.432, 5.035], [1.996, 8.724, 4.844], [8.045, 5.203, 7.826]], "Zn": [[7.93, 10.497, 9.129], [4.404, 5.021, 3.386], [4.162, 0.514, 3.689], [5.464, 5.892, 6.622], [7.337, 6.496, 2.703], [5.23, 8.367, 8.505], [4.929, 1.08, 8.923], [1.052, 4.303, 10.647], [1.497, 8.193, 10.425], [7.726, 2.219, 7.013], [0.397, 0.541, 10.46], [2.44, 4.828, 5.87], [1.245, 0.304, 2.942], [6.003, 10.561, 6.63], [9.601, 4.262, 1.846], [4.792, 7.981, 2.131], [3.503, 1.863, 0.651], [9.66, 1.088, 4.439], [4.147, 5.086, 0.574], [1.977, 1.405, 5.665], [10.498, 0.484, 7.552], [5.373, 3.79, 8.942], [2.037, 2.392, 8.488], [9.787, 6.664, 4.478], [8.785, 0.837, 1.501], [7.577, 9.346, 3.941]]}}, "structure_relaxed_by_dft": {"cubic_cell_side_angstrom": 10.735, "positions_angstrom": {"In": [[10.456, 3.633, 6.323], [0.368, 6.806, 7.088], [10.055, 8.791, 2.129], [2.15, 3.104, 3.051], [1.65, 6.299, 2.596], [7.534, 4.064, 4.544], [9.167, 2.863, 9.743], [6.2, 3.078, 1.563], [9.443, 6.66, 9.945], [2.497, 9.605, 8.042]], "O": [[6.338, 2.531, 5.412], [9.287, 9.659, 7.997], [0.733, 1.921, 4.148], [1.651, 0.673, 7.437], [7.355, 5.319, 6.312], [9.681, 5.066, 7.725], [8.665, 7.813, 3.274], [1.633, 8.516, 6.421], [4.681, 2.69, 7.407], [8.863, 5.192, 3.337], [7.564, 9.577, 5.871], [9.78, 4.736, 10.639], [8.334, 2.758, 1.328], [9.488, 7.763, 6.119], [5.22, 7.784, 6.499], [4.516, 9.836, 1.977], [7.04, 9.929, 1.253], [2.619, 5.328, 10.049], [5.937, 7.878, 3.856], [6.267, 4.755, 3.022], [4.719, 5.625, 8.407], [7.737, 6.44, 8.768], [2.781, 1.24, 2.267], [3.971, 3.56, 1.891], [4.988, 10.047, 5.031], [9.08, 0.781, 10.27], [0.389, 7.332, 9.055], [2.539, 4.966, 3.957], [3.717, 2.098, 4.908], [6.402, 7.329, 1.115], [6.643, 8.948, 9.63], [8.784, 8.268, 0.369], [0.085, 10.607, 1.526], [3.337, 7.743, 9.114], [1.7, 3.208, 6.697], [5.912, 1.22, 2.644], [3.55, 2.368, 9.603], [0.581, 7.361, 1.162], [0.294, 5.492, 5.413], [8.934, 2.715, 5.241], [2.174, 10.287, 4.461], [2.297, 5.924, 7.419], [1.696, 9.973, 9.905], [8.75, 10.637, 3.178], [5.395, 1.013, 0.159], [4.582, 4.543, 5.503], [0.893, 7.974, 3.831], [10.083, 10.413, 5.714], [9.609, 2.178, 7.745], [0.88, 4.356, 1.878], [5.788, 4.276, 10.699], [3.671, 6.438, 1.938], [0.647, 2.485, 9.981], [3.411, 7.955, 4.536], [6.772, 0.87, 8.015], [4.491, 10.132, 7.97], [7.495, 3.738, 8.419]], "Si": [[4.81, 2.926, 5.828], [7.175, 8.53, 0.362], [3.2, 6.133, 8.737], [9.08, 9.308, 6.407], [5.678, 0.103, 1.466], [4.92, 8.416, 5.023], [1.967, 8.719, 4.837], [8.045, 5.188, 7.813]], "Zn": [[7.907, 10.468, 9.106], [4.4, 5.042, 3.375], [4.155, 0.525, 3.667], [5.48, 5.88, 6.616], [7.329, 6.458, 2.663], [5.225, 8.343, 8.486], [4.916, 1.086, 8.892], [1.06, 4.295, 10.629], [1.503, 8.165, 10.42], [7.712, 2.216, 6.98], [0.418, 0.542, 10.435], [2.451, 4.825, 5.857], [1.231, 0.312, 2.934], [5.987, 10.544, 6.614], [9.606, 4.209, 1.855], [4.76, 7.965, 2.11], [3.488, 1.889, 0.645], [9.623, 1.076, 4.423], [4.161, 5.085, 0.571], [1.965, 1.376, 5.658], [10.475, 0.482, 7.549], [5.319, 3.762, 8.935], [2.036, 2.4, 8.461], [9.716, 6.628, 4.478], [8.776, 0.816, 1.493], [7.527, 9.307, 3.925]]}}, "run_times": ["r²SCAN response to a field in our DFT code, 4 runs (101 atoms): 25 to 28 s each on one H100."]}